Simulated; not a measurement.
{"subject": "a clean grain boundary", "material": "Nb (bcc)", "boundary": "Σ33 (714)[11-2] symmetric tilt boundary", "method": "Plane-wave PAW DFT in our DFT code, at 0 K, without vibrations or spin–orbit coupling. The cell is a periodic bicrystal of 62 atoms, with two equivalent boundaries about 13 Å apart. r²SCAN relaxed its atoms (to 0.01 eV/Å, from a shaken start in place of the program's test for saddles) and its third vector, with the other two held at r²SCAN's bulk lattice. The boundary's energy is the bicrystal's excess over the perfect crystal, on the same k-points in the plane. The work of separation is the energy to part one boundary into two faces in the same repeat, so it has no plastic work and no larger reconstruction. The faces are as the cut leaves them, and may keep part of the boundary. r²SCAN relaxed the faces on a coarser mesh, and their energy is on the bicrystal's. The values in PBEsol and RPBE are single points on r²SCAN's structures, scaled evenly to each method's own bulk volume. The bicrystal's mesh has 80 k-points, a Gaussian smearing of 0.15 eV is extrapolated to none, and the smooth cutoff's middle is 450 eV in r²SCAN, 450 eV in PBEsol and 450 eV in RPBE. The search for lower electronic states was on for these energies.", "search": "Potentials only proposed the structures. 1,968 trials, many with annealing, varied the grains' slide and the boundary's number of atoms, in repeats of up to 2 coincidence cells. Most ran on the learned potential NEP89, and the learned potential PET-MAD ranked the best. The first two searches, which were independent, ended on the same energy. r²SCAN relaxed 5 candidates, and this is the lowest that ended soundly, or the simplest within 0.003 J/m² plus 0.7% of it. The cut is the weakest that the potential found among 50 flat and wavy ones.", "lab_check": "This sort missed its lab check, of clean boundaries in metals. The median of three of our higher-energy boundaries stood for a polycrystal. The energies were measured hot, and ours are at 0 K. Works of separation are unchecked.", "our_tests": "These are of samples from all our crystals. Of 62 boundaries searched again, about three times as long and from other seeds, 4 fell by 3 to 5% in energy and no other by over 1%. In 30, grains 1.7 times as thick changed the energy by 1.3% on average (at most 6.5%), and the excess volume by 0.03 Å (10% of its mean). Relaxing 13 again, with no symmetry and the program's own tolerances and test for saddles, left 12 within 0.5%, while one grain of the other transformed. On six, VASP's r²SCAN was within 3% of our DFT code's in the work of separation, and in the energy within 4%, or 0.003 J/m² for a twin of 0.02.", "geometry": {"relation": "The upper grain is the lower one turned by 180° about the boundary's normal.", "disorientation_deg": 33.6, "lower_grain's_directions": {"x": "[11-2]", "y": "[-131]"}, "r²SCAN_lattice_constants_A": [3.303, 3.303, 3.303], "in_series": ["symmetric tilt about [11-2], at 117.0° (the tilt angle, which is 0° on (1-10))"]}, "boundary_energy_J_m2": {"r²SCAN": 1.267, "PBEsol": 1.352, "RPBE": 1.219}, "work_of_separation_J_m2": {"r²SCAN": 3.57, "PBEsol": 3.77, "RPBE": 3.04}, "agreement": "The methods agree on the sign of the boundary's energy, and span 10% of r²SCAN's value. The methods agree on the sign of the work of separation, and span 20% of r²SCAN's value.", "r²SCAN_plain_faces": {"about": "r²SCAN relaxed the perfect crystal's slab, 14 Å thick or more and in its smallest repeat, at the flat cut on this plane that the potential found weakest. Where the grains' planes differ, it's the mean of their two slabs. The work to those faces is the work of that cleaving less the boundary's energy.", "work_of_cleaving_the_perfect_crystal_J_m2": 4.86, "work_of_separation_to_those_faces_J_m2": 3.59}, "r²SCAN_form": {"about": "A bond joins atoms within 3.99 Å. An atom is disturbed if its nearest shells, of twelve or more atoms, lie, as a root mean square, over a tenth of the shortest bond from their places in either grain. A hole's radius is the distance from its middle to the nearest nucleus. Counts are for one boundary.", "excess_volume_A3_per_A2": 0.19, "repeat_in_coincidence_cells": 1, "repeat's_area_A2": 44.3, "the_boundary's_plane_is": "a glide plane", "disturbed_atoms_per_nm2": 31.6, "net_bonds_missing_per_nm2": 4.5, "bonds_cut_in_separation_per_nm2": 54.1, "shortest_distances_A": {"bicrystal": {"Nb–Nb": 2.49}, "bulk": {"Nb–Nb": 2.86}}, "roomiest_hole's_radius_A": {"bicrystal": 2.18, "bulk": 1.85}}, "r²SCAN_sites": {"about": "The 10 most disturbed of the boundary's unlike sites, and then the bulk's.", "columns": ["element", "height_over_the_boundary_A", "in_each_repeat", "bonds", "shortest_bond_A", "mean_bond_A", "voronoi_volume_A3", "bader_charge_e"], "rows": [["Nb", 0.59, 2, 12, 2.49, 2.99, 17.5, -0.26], ["Nb", 0.66, 2, 14, 2.73, 3.11, 19.2, 0.07], ["Nb", 0.88, 2, 16, 2.7, 3.24, 20.2, 0.15], ["Nb", 1.68, 2, 13, 2.49, 3.06, 17.6, -0.2], ["Nb", 1.82, 2, 14, 2.73, 3.1, 19.4, 0.13], ["Nb", 2.82, 2, 13, 2.77, 3.01, 17.8, -0.11], ["Nb", 2.36, 2, 14, 2.55, 3.09, 18.4, 0.01], ["Nb", 3.14, 2, 14, 2.82, 3.04, 18.1, 0.1], ["Nb", 3.55, 2, 14, 2.78, 3.07, 18.3, 0.02], ["Nb", 3.95, 2, 14, 2.68, 3.06, 18.0, -0.01], ["Nb", "bulk", null, 14, 2.86, 3.05, 18.0, 0.0]]}, "r²SCAN_other_forms": [{"repeat_in_coincidence_cells": 1, "boundary_energy_J_m2": 1.263, "excess_volume_A3_per_A2": 0.16}, {"repeat_in_coincidence_cells": 2, "boundary_energy_J_m2": 1.308, "excess_volume_A3_per_A2": 0.18}], "r²SCAN_structure": {"about": "The relaxed bicrystal, in Cartesian Å. One boundary lies at z = 12.79, and the other at about 0.", "cell": [[8.092, 0.0, 0.0], [0.0, 5.478, 0.0], [0.0, 0.0, 25.588]], "atoms": ["Nb 5.90 0.22 0.59", "Nb 7.29 3.07 0.66", "Nb 0.58 0.65 0.88", "Nb 1.99 3.96 1.68", "Nb 3.34 1.47 1.82", "Nb 4.67 4.33 2.36", "Nb 6.08 1.84 2.82", "Nb 7.38 4.80 3.14", "Nb 0.63 2.31 3.55", "Nb 1.99 5.38 3.95", "Nb 3.35 2.87 4.34", "Nb 4.71 0.38 4.76", "Nb 6.07 3.36 5.17", "Nb 7.42 0.85 5.63", "Nb 0.67 3.84 6.00", "Nb 2.02 1.37 6.40", "Nb 3.38 4.37 6.80", "Nb 4.71 1.88 7.17", "Nb 6.07 4.86 7.62", "Nb 7.43 2.36 8.04", "Nb 0.70 5.35 8.45", "Nb 2.05 2.84 8.84", "Nb 3.41 0.43 9.24", "Nb 4.75 3.42 9.65", "Nb 6.05 0.90 9.97", "Nb 7.46 3.89 10.44", "Nb 0.71 1.27 10.97", "Nb 2.06 4.25 11.11", "Nb 3.47 2.09 11.91", "Nb 4.85 5.15 12.14", "Nb 6.24 2.52 12.21", "Nb 2.19 5.26 13.38", "Nb 0.80 2.41 13.45", "Nb 7.51 4.83 13.68", "Nb 6.10 1.51 14.47", "Nb 4.75 4.01 14.62", "Nb 3.42 1.15 15.15", "Nb 2.01 3.64 15.62", "Nb 0.71 0.68 15.93", "Nb 7.46 3.17 16.35", "Nb 6.10 0.10 16.75", "Nb 4.75 2.61 17.14", "Nb 3.39 5.10 17.55", "Nb 2.03 2.12 17.97", "Nb 0.67 4.62 18.42", "Nb 7.42 1.63 18.79", "Nb 6.07 4.11 19.19", "Nb 4.71 1.10 19.59", "Nb 3.38 3.59 19.96", "Nb 2.02 0.62 20.42", "Nb 0.66 3.12 20.83", "Nb 7.39 0.13 21.25", "Nb 6.04 2.64 21.64", "Nb 4.68 5.05 22.03", "Nb 3.34 2.06 22.45", "Nb 2.04 4.58 22.77", "Nb 0.63 1.59 23.23", "Nb 7.38 4.21 23.77", "Nb 6.04 1.23 23.91", "Nb 4.62 3.39 24.71", "Nb 3.25 0.33 24.93", "Nb 1.86 2.95 25.00"]}, "run_times": ["search for the boundary's low forms, on the learned potential NEP89 (in LAMMPS) and the learned potential PET-MAD, 2 runs: 299 to 342 s each on 16 vCPUs (Intel Xeon).", "r²SCAN relaxation of the bulk, in our DFT code (1 atoms): 16 s on 16 vCPUs (AMD EPYC).", "r²SCAN relaxation of one form of the boundary, with single points of it and of the perfect crystal, in our DFT code, 5 runs (62 to 126 atoms): 412 to 1,876 s each on 16 vCPUs (AMD EPYC, AMD EPYC 9755, Intel Xeon).", "r²SCAN single points of the bicrystal and the perfect crystal, in our DFT code, 2 runs (62 to 64 atoms): 965 to 1,457 s each on 16 vCPUs (Intel Xeon).", "search for the weakest cut, on the learned potential PET-MAD (62 atoms): 49 s on 16 vCPUs (AMD EPYC).", "r²SCAN relaxation and single point of the cleaved cell, in our DFT code, 2 runs (35 to 62 atoms): 299 to 2,133 s each on 16 vCPUs (AMD EPYC, Intel Xeon).", "PBEsol relaxation of the bulk, in our DFT code (1 atoms): 12 s on 16 vCPUs (AMD EPYC).", "PBEsol single points of the bicrystal and the perfect crystal, in our DFT code (62 atoms): 1,339 s on 16 vCPUs (Intel Xeon).", "PBEsol single point of the cleaved cell, in our DFT code (62 atoms): 450 s on 16 vCPUs (Intel Xeon).", "RPBE relaxation of the bulk, in our DFT code (1 atoms): 12 s on 16 vCPUs (AMD EPYC).", "RPBE single points of the bicrystal and the perfect crystal, in our DFT code (62 atoms): 956 s on 16 vCPUs (Intel Xeon).", "RPBE single point of the cleaved cell, in our DFT code (62 atoms): 784 s on 16 vCPUs (AMD EPYC).", "r²SCAN single points of the bicrystal and the perfect crystal, in our DFT code (126 atoms): 2,912 s on 32 vCPUs (AMD EPYC 9755).", "search for the perfect crystal's weakest flat cut, on the learned potential PET-MAD (35 atoms): 24 s on 8 vCPUs (AMD EPYC)."]}